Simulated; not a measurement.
{"formula": "Ti3Ir2Pd", "space_group": "P4/mmm", "property": "relaxed structure and formation energy", "method": {"name": "r²SCAN", "program": "dft", "known_error": "On alloys and other crystals with few anions or none in our tests, it missed measured formation enthalpies by 0.05 eV per atom and volumes by 1.5% on average. Its competing phases and elements may have used any of our builds. Put on one zero, their energies agreed within 0.13 meV per atom in nine of ten, but about one magnetic run in fifty ended in another state."}, "notes": ["A learned potential took the relaxation's first steps, and DFT finished it. No distortion of lower symmetry was looked for, except any that an order of spins or orbitals brings, so the crystal may be unstable against one.", "The values with spin–orbit coupling rest on a further run, with no atom moved and the spins started along c. All the others leave it out.", "The hull is built from a list of measured and predicted phases of these elements, in the same method. Most of those were relaxed by a learned potential and then loosely by DFT, which in a few left the potential's cell as it was.", "In our tests the cohesive energies of 22 transition metals missed by 0.4 eV per atom on average, and a compound carries its elements' errors in proportion.", "The states at the Fermi level are averaged over about 0.1 eV.", "A label such as Ti1 counts that element's sites, in the structure's order.", "The formation energy is relative to ω-Ti (lower in r²SCAN than its usual form), fcc Ir and fcc Pd (ferromagnetic in r²SCAN, unlike the real metal; the moments lower that metal by about 10 meV per Pd atom).", "Our list of phases has no other structure of this formula, so none was compared.", "r²SCAN can give a metal moments that are too large, or that the real one lacks, and can choose the wrong order."], "structure": {"cell": {"a": 2.912, "c": 10.711}, "sites": [["Ti", "1a", 0, 0, 0], ["Ti", "2g", 0, 0, 0.323], ["Ir", "2h", 0.5, 0.5, 0.1575], ["Pd", "1d", 0.5, 0.5, 0.5]], "relaxed_in": "r²SCAN", "before_relaxation": {"source": "a calculated one from the Alexandria database", "space_group": "P4/mmm", "cell": {"a": 2.918, "c": 10.81}, "sites": [["Ti", "1a", 0, 0, 0], ["Ti", "2g", 0, 0, 0.3222], ["Ir", "2h", 0.5, 0.5, 0.1604], ["Pd", "1d", 0.5, 0.5, 0.5]]}}, "values": {"formation_energy_eV_per_atom": -0.816, "energy_above_hull_meV_per_atom": 19, "cohesive_energy_eV_per_atom": 6.22, "band_gap_eV": 0.0, "states_at_fermi_level_per_eV_per_atom": 0.77, "unenhanced_sommerfeld_coefficient_mJ_per_K2_per_mol_of_atoms": 1.82, "density_g_per_cm3": 11.6, "volume_Å3_per_atom": 15.14, "magnetic_order": "ferromagnetic", "kind_of_order_is_decided_in_this_method": true, "net_moment_μB_per_formula_unit": 1.39, "formation_energy_with_spin_orbit_eV_per_atom": -0.812, "band_gap_with_spin_orbit_eV": 0.0, "states_at_fermi_level_with_spin_orbit_per_eV_per_atom": 0.78, "dimensions_of_bonding": 3, "is_polar": false, "nearest_neighbours_Å": {"Ti–Ir": 2.66, "Ti–Pd": 2.8}, "neighbours": {"Ti1": "8 Ir at 2.66 Å and 4 Ti at 2.91 Å [cuboctahedron]", "Ti2": "4 Ir at 2.72 Å, 4 Pd at 2.80 Å and 4 Ti at 2.91 Å [cuboctahedron]", "Ir": "8 Ti (4 at 2.66 and 4 at 2.72 Å) and 4 Ir at 2.91 Å [cuboctahedron]", "Pd": "8 Ti at 2.80 Å and 4 Pd at 2.91 Å [cuboctahedron]"}, "shortest_distances_of_other_pairs_Å": {"Ir–Pd": 3.67}, "lowest_mixture_of_other_formulas": [{"formula": "TiIr", "space_group": "Cmmm", "share_of_atoms": 0.5, "formation_energy_eV_per_atom": -0.957, "structure_is_from": "OQMD"}, {"formula": "Ti2Ir", "space_group": "I4/mmm", "share_of_atoms": 0.25, "formation_energy_eV_per_atom": -0.781, "structure_is_by_analogy": true}, {"formula": "TiPd2", "space_group": "Immm", "share_of_atoms": 0.25, "formation_energy_eV_per_atom": -0.649, "structure_is_from": "the Materials Project"}], "energy_above_that_mixture_meV_per_atom": 19}, "run_times": {"relaxation_and_ground_state": ["The learned potential PET-MAD, first guess at the structure, which DFT may not use (6 atoms): 13 s on 4 vCPUs (AMD EPYC).", "r²SCAN single point, 15 runs: from 8 s (6 atoms, 392 k-points, light settings) to 57 s (12 atoms, 216 k-points, spin-polarised, light settings) on 4 vCPUs (AMD EPYC), summing to 5.8 min.", "r²SCAN single point, 3 runs (spin-polarised): from 20 s (12 atoms, 576 k-points) to 61 s (24 atoms, 288 k-points) on 16 vCPUs (AMD EPYC), summing to 1.9 min.", "r²SCAN relaxation, 5 runs (spin-polarised): from 12 s (6 atoms, 400 k-points, 7 steps) to 84 s (24 atoms, 126 k-points, 7 steps) on 16 vCPUs (AMD EPYC), summing to 2.6 min.", "r²SCAN single point, 4 runs (12 atoms, spin-polarised, light settings): from 33 s to 37 s (both of those: 200 k-points) on 4 vCPUs (AMD EPYC), summing to 2.3 min.", "r²SCAN single point with band energies (6 atoms, 1,152 k-points, bands at 241 k-points, spin-polarised): 14 s on 16 vCPUs (AMD EPYC).", "r²SCAN single point with density of states (6 atoms, 200 k-points, 1,600-point k-mesh for the density of states, spin-polarised): 21 s on 4 vCPUs (AMD EPYC).", "r²SCAN+SOC single point with density of states (6 atoms, 200 k-points, 1,600-point k-mesh for the density of states): 12 s on 16 vCPUs (AMD EPYC).", "Together these used 1.9 vCPU-hours."]}}